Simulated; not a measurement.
{"formula": "HfTiAs", "space_group": "P4/nmm", "property": "electric field gradients and quadrupole couplings", "method": {"name": "r²SCAN", "program": "dft", "known_error": "In our tests on 74 crystals, 83 quadrupole couplings of various elements lay typically 10% from the measured ones, and within 25% four times in five, though small ones can be far off."}, "notes": ["The gradients are for atoms at rest. Vzz is the tensor's principal value of largest size. A coupling is the size of eQVzz/h, for the isotope's tabulated quadrupole moment Q (Stone, IAEA, INDC(NDS)-0833, 2021).", "Spin–orbit coupling is left out, which can move the gradients at and beside Hf. In our tests it moved some heavy elements' by next to nothing, and Bi's in Bi₂Se₃ by over half."], "caution": "Some of these results are doubtful; see the notes after them.", "structure": {"origin_choice": 2, "cell": {"a": 3.725, "c": 7.447}, "sites": [["Hf", "2c", 0.25, 0.25, 0.366], ["Ti", "2a", 0.75, 0.25, 0], ["As", "2c", 0.25, 0.25, 0.7445]], "relaxed_in": "r²SCAN", "starting_structure": "a calculated one from the Alexandria database"}, "values": {"sites": {"Hf": {"Vzz_1e21_V_per_m2": -13.9, "asymmetry": 0.0, "isotope": "177Hf", "quadrupole_coupling_size_MHz": 1129, "highest_NQR_line_MHz": 242}, "Ti": {"Vzz_1e21_V_per_m2": 1.27, "asymmetry": 0.0, "isotope": "49Ti", "quadrupole_coupling_size_MHz": 7.59, "highest_NQR_line_MHz": 1.63}, "As": {"Vzz_1e21_V_per_m2": 1.37, "asymmetry": 0.0, "Vzz_axis": "along c (towards a neighbouring Hf)", "isotope": "75As", "quadrupole_coupling_size_MHz": 10.3, "highest_NQR_line_MHz": 5.14}}}, "ground_state": {"method": "r²SCAN", "program": "dft", "energy_above_hull_meV_per_atom": 8, "magnetic_order": "none"}, "notes_on_the_results": {"notes": ["By Löwdin's projections, As's p orbital along the axis of Vzz holds 1.29 electrons, and the two across it 1.29 each on average. These counts move charge from anions to cations, so they compare only between sites with like neighbours, and to about 0.03 electron. In our tests an imbalance of under 0.2 electron followed the gradient poorly.", "At Hf and Ti, a coarser mesh of k-points may change the gradient by up to a quarter, or by 0.04 × 10²¹ V/m² where it is small.", "The remaining notes are on the crystal's structure and ground state.", "The crystal lies 8 meV per atom above another structure of this formula, one from OQMD in space group Pnma."]}, "run_times": {"this_property": ["r²SCAN single point with electric field gradients (6 atoms, 3,872 k-points): 8 s on 16 vCPUs (AMD EPYC).", "r²SCAN single point with electric field gradients (6 atoms, 1,728 k-points): 54 s on 4 vCPUs (Intel Xeon).", "r²SCAN single point (6 atoms, 968 k-points): 46 s on 4 vCPUs (Intel Xeon).", "Together these used 8.8 vCPU-minutes."]}}